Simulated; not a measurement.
{"formula": "SrCuScSe3", "space_group": "P2_1/m", "property": "orbital make-up of the electronic states", "method": {"name": "r²SCAN, with Löwdin's projections of the states", "program": "our DFT code", "known_error": "In our tests on 61 crystals, our DFT code and VASP agreed within 0.05 eV on a centre and 1 point on a share nine times in ten, but another choice of orbitals often changes a share by 10 to 60% of itself, and typically moves a centre by 0.1 eV, or by 0.3 for an early metal's d and 0.7 for a metal's p."}, "notes": ["Our DFT code projects the states on free atoms' orbitals, made orthogonal by Löwdin's method, and our own script averages over energy, so counts and shares are approximate.", "A shell's centre is the mean energy of the middle 80% of its filled states, over all its element's atoms, and its marks are the means around their 10% and 90% points. Its count includes its share of the bonds, so a formally empty shell has one too.", "Energies are from the valence-band top, and states are counted down to −12 eV, or −17 for Sc 3d and Se 4p. A shell may have gaps between its marks, so its centre is a mean and needn't be a level. Weight in a distant band can pull a mark far out, and the centre too.", "The shares of the highest filled and the lowest empty state are means over any states that are degenerate with them. Those within 0.3 eV can differ, since a flatter band nearby can outweigh that state.", "The rest of the states lies in shells that aren't named, such as most elements' outer s, or in no orbital, as between the atoms. Most metals' empty p shells aren't projected on, so their neighbours' counts and shares take in part of that weight.", "The empty d shell of Sr is projected on for the shares, and not for the counts.", "The d shells of Sr and Sc are wide enough to take in part of the neighbours' states, so their weight in the filled states can be too high.", "These states are calculated without spin–orbit coupling, which would split Se 4p.", "The remaining notes are on the crystal's structure and ground state.", "r²SCAN puts Cu's and Ag's filled d levels too high, so such a compound's gap is typically 0.6 to 1.1 eV too narrow, and can close."], "caution": "The crystal's structure or ground state is in some doubt; see the notes after the results.", "structure": {"cell": {"a": 8.25, "b": 3.975, "c": 8.936, "beta": 105.5}, "sites": [["Sr", "2e", 0.1986, 0.25, 0.2465], ["Cu", "2e", 0.0796, 0.25, 0.5853], ["Sc", "2e", 0.676, 0.25, 0.1618], ["Se", "2e", 0.1067, 0.25, 0.8649], ["Se", "2e", 0.5533, 0.25, 0.8432], ["Se", "2e", 0.7656, 0.25, 0.4726]], "relaxed_in": "r²SCAN", "starting_structure": "a calculated one from the Open Quantum Materials Database"}, "values": {"filled_shells": {"Cu 3d": {"electrons_per_atom": 9.8, "centre_eV": -2.21, "lower_mark_eV": -3.8, "upper_mark_eV": -1.0}, "Sc 3d": {"electrons_per_atom": 1.6, "centre_eV": null, "lower_mark_eV": null, "upper_mark_eV": -1.4}, "Se 4p": {"electrons_per_atom": 5.0, "centre_eV": -3.16, "lower_mark_eV": -4.8, "upper_mark_eV": -1.2}}, "shares_within_0.3_eV_of_the_valence_band_top_percent": {"Se 4p": 49, "Cu 3d": 42, "Sc 3d": 4, "Sr 4d": 3, "the rest": 2}, "shares_within_0.3_eV_of_the_conduction_band_bottom_percent": {"Sc 3d": 69, "Sr 4d": 19, "Se 4p": 6, "Cu 3d": 1, "the rest": 5}, "shares_of_the_highest_filled_state_percent": {"Se 4p": 55, "Cu 3d": 38, "Sc 3d": 3, "Sr 4d": 3, "the rest": 1}, "shares_of_the_lowest_empty_state_percent": {"Sc 3d": 67, "Sr 4d": 23, "Se 4p": 3, "Cu 3d": 1, "the rest": 5}}, "ground_state": {"method": "r²SCAN", "program": "our DFT code", "energy_above_hull_meV_per_atom": 6, "magnetic_order": "none"}, "notes_on_the_results": {"notes": ["Part of Sc 3d lies far down, among the s bands, which pull its lower mark down to −8.9 eV, and can pull its centre too, which comes out at −3.14 eV, so neither is given as a value.", "The remaining notes are on the crystal's structure and ground state.", "The crystal lies 6 meV per atom above another structure of this formula, one from OQMD in space group Cmcm."]}, "run_times": {"this_property": ["Our DFT code, r²SCAN single point with density of states, 2 runs (12 atoms, 128 k-points, 686-point k-mesh for the density of states): 35 to 40 s each on 16 vCPUs (AMD EPYC).", "Of these, the runs added for the analysis of the shells (methods run: r²SCAN) used 9.3 vCPU-minutes.", "Of these, the runs added for the analysis of the band edges (methods run: r²SCAN) used 11 vCPU-minutes.", "A calculation may also rest on runs that weren't added for it."]}}